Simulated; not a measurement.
{"formula": "CuHg2F8", "space_group": "C2/m", "property": "orbital make-up of the electronic states", "method": {"name": "r²SCAN, with Löwdin's projections of the states", "program": "our DFT code", "known_error": "In our tests on 61 crystals, our DFT code and VASP agreed within 0.05 eV on a centre and 1 point on a share nine times in ten, but another choice of orbitals often changes a share by 10 to 60% of itself, and typically moves a centre by 0.1 eV, or by 0.3 for an early metal's d and 0.7 for a metal's p."}, "notes": ["Our DFT code projects the states on free atoms' orbitals, made orthogonal by Löwdin's method, and our own script averages over energy, so counts and shares are approximate.", "A shell's centre is the mean energy of the middle 80% of its filled states, over all its element's atoms, and its marks are the means around their 10% and 90% points. Its count includes its share of the bonds, so a formally empty shell has one too.", "What a shell has below the lowest energy that is counted, as in the 2s bands of N, O and F, is left out, so its count can be short.", "Energies are from the Fermi level, and states are counted down to −12 eV, or −17 for Hg 5d. A shell may have gaps between its marks, so its centre is a mean and needn't be a level. Weight in a distant band can pull a mark far out, and the centre too.", "Densities of states are of both spins, and are converged to about 5%, except beside narrow peaks and in dips. Those at the Fermi level are averaged over about 0.1 eV, so beside a steep edge they take in its tail.", "The rest of the states lies in shells that aren't named, such as most elements' outer s, or in no orbital, as between the atoms. Most metals' empty p shells aren't projected on, so their neighbours' counts and shares take in part of that weight.", "These states are calculated without spin–orbit coupling, which would split Hg 5d.", "The remaining notes are on the crystal's structure and ground state.", "Without a U, r²SCAN can turn an insulating oxide or halide with moments into a metal.", "r²SCAN can give a metal moments that are too large, or that the real one lacks, and can choose the wrong order."], "caution": "The crystal's structure or ground state is in some doubt; see the notes after the results.", "structure": {"cell": {"a": 9.201, "b": 7.139, "c": 4.584, "beta": 108.95}, "sites": [["Cu", "2a", 0, 0, 0], ["Hg", "4i", 0.3352, 0, 0.6562], ["F", "4i", 0.1191, 0, 0.7555], ["F", "4i", 0.412, 0, 0.2061], ["F", "8j", 0.1321, 0.1796, 0.2503]], "relaxed_in": "r²SCAN", "starting_structure": "a calculated one from the Alexandria database"}, "values": {"filled_shells": {"Cu 3d": {"electrons_per_atom": 8.6, "centre_eV": -3.89, "lower_mark_eV": -6.0, "upper_mark_eV": -1.3}, "Hg 5d": {"electrons_per_atom": 9.8, "centre_eV": -3.88, "lower_mark_eV": -5.4, "upper_mark_eV": -1.2}, "F 2p": {"electrons_per_atom": 5.6, "centre_eV": -2.51, "lower_mark_eV": -5.3, "upper_mark_eV": -0.9}}, "states_at_the_fermi_level_per_eV_per_atom": 0.19, "mean_states_per_eV_per_atom_in_ranges_from_the_fermi_level": {"−1.5 to 0 eV": 1.16, "−0.3 to 0 eV": 0.34, "0 to 0.3 eV": 0.25, "0 to 1.5 eV": 0.18}, "shares_at_the_fermi_level_percent": {"F 2p": 64, "Hg 5d": 19, "Cu 3d": 14, "the rest": 2}, "states_at_the_fermi_level_per_eV_per_atom_of_its_element": {"Cu 3d": 0.3, "Hg 5d": 0.2, "F 2p": 0.17}}, "ground_state": {"method": "r²SCAN", "program": "our DFT code", "energy_above_hull_meV_per_atom": 26, "magnetic_order": "antiferromagnetic", "kind_of_order_is_decided_in_this_method": false}, "notes_on_the_results": {"notes": ["Within 1.5 eV of the Fermi level the density of states, per eV and atom and averaged over about 0.1 eV, is highest (2.47) at −1.25 eV. It stays above half of that from −2.08 to −0.98 eV, which reaches beyond those 1.5 eV. Unaveraged, it is under 0.002, as in a gap or a very light band, from about +0.48 to +0.88 eV.", "The remaining notes are on the crystal's structure and ground state.", "The magnetic order is undecided, since the lowest states are too close to rank with confidence."]}, "run_times": {"this_property": ["Our DFT code, r²SCAN single point with density of states (22 atoms, 196 k-points, 1,152-point k-mesh for the density of states, spin-polarised): 68 s on 16 vCPUs (AMD EPYC)."]}}